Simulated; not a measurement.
{"formula": "ZnCrN2", "space_group": "I-42d", "property": "optical response and colour of a metal", "method": {"name": "r²SCAN", "program": "dft", "known_error": "In our tests on 21 metals, its reflectance near 633 nm missed the measured one by 4 percentage points in the median, but by 19 to 28 in copper, TiN and AuAl₂, and in an earlier test by 38 in VN."}, "notes": ["The spectrum is that of independent particles, without local fields or spin–orbit coupling. The free electrons' damping isn't calculated, but taken as 0.1 eV. The transitions between bands are smeared by 0.1 eV, and their lifetimes, which would smooth peaks and dips, are left out.", "A reflectance is a flat surface's at normal incidence, and the colour is that of its mirror reflection in daylight. They and ε are means over polarisations. The film is free-standing and has that mean ε, and the sunlight is AM1.5G. The sphere is far smaller than the wavelength, and a value for a range is a mean over photon energy. The dip is the lowest clear local minimum from 390 to 750 nm, and its place is only rough.", "These are the figures of the magnetic order that is given, and can change much with that order. The plasma energy and colour can be far off if the moments are false.", "The remaining notes are on the crystal's structure and ground state.", "r²SCAN can give a metal moments that are too large, or that the real one lacks, and can choose the wrong order."], "caution": "Some of these results are doubtful; see the notes after them.", "values": {"unscreened_plasma_energy_of_free_electrons_eV": null, "polarisation_of_plasmon_and_onset": "none, as they are those of the mean ε", "lowest_plasmon_eV": null, "interband_onset_eV": null, "reflectance_percent": {"450 nm": 26, "550 nm": 29, "633 nm": 37, "650 nm": 38}, "permittivity_at_633_nm": {"ε1": 3.9, "ε2": 9.6}, "dip_in_reflectance": {"wavelength_nm": 430, "reflectance_percent": 23}, "interband_ε2": {"0.5 eV": 7.6, "0.75 eV": 5.6, "1 eV": 5.7, "1.25 eV": 15, "1.5 eV": 15, "2 eV": 8.8, "3 eV": 4.0, "5 eV": 9.3}, "colour_CIELAB": {"L*": 61, "a*": 2, "b*": 5, "C*": 5}, "sunlight_absorbed_by_an_opaque_piece_percent": 64, "daylight_through_a_10_nm_film_percent": 49, "width_of_hyperbolic_range_eV": 0.0, "absorption_of_a_small_sphere_in_water_um2_per_um3": {"400 to 700 nm": 14, "700 to 1350 nm": 5.0}, "mean_interband_ε2_from_800_to_2500_nm": 9.8}, "structure": {"cell": {"a": 4.48, "c": 8.92}, "sites": [["Zn", "4a", 0, 0, 0], ["Cr", "4b", 0, 0, 0.5], ["N", "8d", 0.2828, 0.25, 0.125]], "relaxed_in": "r²SCAN", "starting_structure": "a calculated one from the Alexandria database"}, "ground_state": {"method": "r²SCAN", "program": "dft", "energy_above_hull_meV_per_atom": 56, "magnetic_order": "ferromagnetic"}, "notes_on_the_results": {"notes": ["In this method it is a semimetal, whose few free carriers depend on how the Fermi level is smeared. Their plasma energy comes out about 1.0 eV (1.1 across c and 0.8 along c), which is too rough to count as a value, and the plasmon gets none either.", "Up to 8 eV, the mean ε₂ of the transitions between bands has local peaks of 7.7 at 0.6 eV, 18 at 1.4 eV and 9.4 at 5.0 eV. It is already over 1 at 0.3 eV, the lowest energy that is looked at, so no onset is given.", "At 633 nm, depending on the polarisation, it reflects 35% across c and 41% along c, a contrast of 6 points.", "Between 0.5 and 5 eV, a small sphere of it in water absorbs with its most prominent peak at 2.76 eV, where its cross-section for each volume is 18 μm² per μm³ and ε is 0.08 + 6.8i for the polarisation that absorbs most. By 5 eV that cross-section has risen further, to 37. The sphere's plasmon needs ε₁ near −3.5 and a small ε₂.", "From 5.63 eV to 6.28 eV, ε₁ is negative for one polarisation and positive for another, and that is the widest of several such stretches. But to count as hyperbolic it has to be larger in size than ε₂ in both, and no such range is 0.05 eV wide. Within that stretch it comes nearest at 5.73 eV, where ε is 1.3 + 8.7i across c and −1.2 + 8.4i along c.", "The remaining notes are on the crystal's structure and ground state.", "The ground state's bands, in r²SCAN, touch or overlap only slightly, and that functional can close a real gap."]}, "run_times": {"this_property": ["r²SCAN single point with independent-particle optics (8 atoms, 972 k-points, 486-point k-mesh for the optics, 79 bands, k·p interpolation between the k-points, spin-polarised): 2.0 min on 4 vCPUs (Intel Xeon)."]}}